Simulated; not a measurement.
{"formula": "NaCaMgFeSi4O12", "space_group": "C2", "property": "Bader charges", "method": {"name": "r²SCAN+U (U = 2.5 eV on Fe), with Bader's analysis of the density", "program": "our DFT code", "known_error": "In our tests on over 100 crystals, our DFT code's and VASP's mean charges of an element differed by 0.01 e in the median, and by about 0.3 e at most, in perchlorates, where our DFT code's match a calculation with all the electrons."}, "notes": ["Sites are numbered by element in the order of the structure's list, and are given only where an element's atoms differ by 0.05 e or more.", "A Bader charge is not an oxidation state: in a salt it's usually smaller, and in an alloy it also counts how the atoms share the space.", "Our own script averages the atoms' charges, and gives any maximum of the density on a bond between two like atoms of a non-metal or metalloid to those atoms.", "The remaining notes are on the crystal's structure and ground state.", "In our tests on oxides, the gap in r²SCAN with a U missed measured ones by 0.5 eV on average, and was about as often too wide as too narrow.", "r²SCAN+U can choose the wrong magnetic order, or give one to a crystal that really has none."], "structure": {"cell": {"a": 9.717, "b": 8.857, "c": 5.277, "beta": 106.75}, "sites": [["Na", "2a", 0, -0.0003, 0], ["Ca", "2b", 0, 0.601, 0.5], ["Mg", "2a", 0, 0.3911, 0], ["Fe", "2b", 0, 0.1984, 0.5], ["Si", "4c", 0.2112, 0.8909, 0.515], ["Si", "4c", 0.2117, 0.7075, 0.0199], ["O", "4c", 0.115, 0.2169, 0.882], ["O", "4c", 0.1152, 0.3836, 0.3974], ["O", "4c", 0.1382, 0.548, 0.9336], ["O", "4c", 0.1408, 0.0541, 0.4404], ["O", "4c", 0.1465, 0.7832, 0.2491], ["O", "4c", 0.1509, 0.8117, 0.7453]], "relaxed_in": "r²SCAN+U (U = 2.5 eV on Fe)", "starting_structure": "a calculated one from the Materials Project"}, "values": {"mean_charges_e": {"Na": 0.89, "Ca": 1.63, "Mg": 1.77, "Fe": 2.01, "Si": 3.32, "O": -1.63}, "charges_of_unlike_sites_e": {"O1": -1.59, "O2": -1.61, "O3": -1.65, "O4": -1.56, "O5": -1.7, "O6": -1.69}, "mean_basin_volumes_Å3": {"Na": 8.0, "Ca": 11.5, "Mg": 4.5, "Fe": 7.6, "Si": 2.8, "O": 14.6}}, "ground_state": {"method": "r²SCAN+U", "program": "our DFT code", "energy_above_hull_meV_per_atom": 0, "magnetic_order": "antiferromagnetic"}, "run_times": {"this_property": ["Our DFT code, r²SCAN+U single point with Bader charges (40 atoms, 90 k-points, spin-polarised): 59 s on 16 vCPUs (AMD EPYC)."]}}